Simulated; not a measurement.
{"material": "TiIr₃ on InGaAs₂(001)", "family": "metallic compounds on III–V and II–VI semiconductors", "design": {"semiconductor": "InGaAs2", "face": "(001)", "contact": "TiIr3"}, "name": "TiIr₃ on InGaAs₂(001)", "semiconductor": "InGaAs2", "semiconductor_face": "(001)", "contact": "TiIr3", "contact_structure": "relaxed from COD 1523588", "contact_space_group": "Pm-3m", "spin": "none, so any magnetic order is left out", "terminating_element": null, "segregated_element": null, "method": "Periodic cells of alternating semiconductor and contact, each with two interfaces and its own orientation of the contact, which takes the strain. The learned potential PET-MAD chose each cell's endings and arrangement. Our DFT code then relaxed all but the semiconductor's middle in r²SCAN (PAW, 480 eV). A barrier joins r²SCAN's Fermi level to the bulk's HSE06 band edges through the electrostatic potential in that middle, with spin–orbit coupling in the valence edge. It and the interface energy are means of the cell's two interfaces. The interface energy is against the bulk semiconductor and the strained contact, whose strain energy is the learned potential's, at the chemical potentials given, which are in the middle of any range that is left free, and against the pure element for any added atoms. That with no reservoir has each cell at the potentials that favour it least, of those that the two crystals allow with the difference between the two mixed elements held as given. A relaxation has settled once its forces are under 0.12 eV/Å and the next step promises under 0.03 eV, or once they are under 0.35 eV/Å and two steps have gained under 0.03 eV.", "check_against_measurements": {"summary": "This method failed its comparison with measurements on such contacts. Against 47 published barriers of cleanly laid contacts on III–V crystals, nearly all pure metals and two on an antimony-covered face, it was 0.30 eV off (root mean square), and 0.19 eV too low on average. The difference between two contacts on one crystal was 0.22 eV off, which is worse than the 0.17 eV of predicting none, though the difference between two semiconductors under one metal did beat that. These compounds, the ordered alloys and interface energies are unchecked. So these values are this method's, and aren't known to be a real contact's.", "properties": {}}, "notes": ["arsenic's chemical potential is against its layers as r²SCAN relaxed them, which lie much further apart than in grey arsenic", "every interface is clean and at 0 K; the search lets the outer 3 to 4 Å of each crystal mix, which for a reactive metal can take up most or all of the contact, as that may be only 11 Å thick", "the search is short and can miss the lowest arrangement, and the barriers have no image lowering or band bending", "the k-mesh is shifted to leave out the zone's centre, so states at a band's very edge aren't sampled; a negative barrier means that the Fermi level lies in the band, and its size is rough", "VASP supplied the band edges' small steps from the k-mesh to the true extrema, and the spin–orbit shift", "the two mixed elements' chemical potentials differ as the energies of formation of InAs and GaAs do, or as nearly as the contact allows", "InGaAs₂ is an ordered crystal, which stands for the alloy with equal parts"], "caution": "Some of these results are doubtful; see the notes after them.", "electron_barrier_eV": -0.2, "hole_barrier_eV": 0.72, "hse06_band_gap_eV": 0.52, "interface_energy_J_per_m2": 1.16, "interface_energy_with_no_reservoir_J_per_m2": 1.77, "values_are": "means over the cells", "cells_without_a_result": 0, "barrier_standard_error_eV": 0.21, "barrier_standard_error_is": "from the difference between a cell's two interfaces", "chemical_potentials_against_the_elements_eV": {"In": -0.36, "Ga": -0.49, "As": -0.36, "Ti": -1.57, "Ir": -0.52}, "cells": [{"contact_face": "(110)", "contact_strains_percent": [2.3, -3.5], "area_angstrom2": 103.5, "formula": "As48Ga22In24Ir63Ti24", "electron_barrier_eV": -0.05, "hole_barrier_eV": 0.57, "interface_energy_J_per_m2": 1.17, "rough_electron_barriers_at_the_semiconductors_upper_and_lower_faces_from_the_field_in_its_middle_eV": [0.19, -0.29], "depth_of_the_deepest_atom_whose_bonding_differs_from_the_bulks_angstrom": 4.3, "k_mesh": [4, 2, 1], "largest_force_eV_per_angstrom": 0.063, "relaxation_settled": true, "thickest_mixed_layer_angstrom": 1.5, "contact_atoms": 87, "contact_atoms_over_3.6_angstrom_from_the_semiconductors": 45, "structure_from_the_learned_potential": {"lattice_angstrom": [[4.154, 8.308, 0.0], [-8.308, 8.308, 0.0], [-3.807, 5.0, 34.493]], "species": ["Ti", "Ti", "Ti", "Ti", "Ti", "Ir", "Ir", "Ir", "Ir", "Ir", "Ir", "Ir", "Ir", "Ir", "Ir", "Ir", "Ir", "Ir", "Ir", "Ir", "Ti", "Ti", "Ti", "Ti", "Ti", "Ir", "Ir", "Ir", "Ir", "Ir", "As", "As", "As", "As", "As", "As", "Ir", "In", "In", "In", "In", "In", "In", "As", "As", "As", "As", "As", "As", "Ga", "Ga", "Ga", "Ga", "Ga", "Ga", "As", "As", "As", "As", "As", "As", "In", "In", "In", "In", "In", "In", "As", "As", "As", "As", "As", "As", "Ga", "Ga", "Ga", "Ga", "Ga", "Ga", "As", "As", "As", "As", "As", "As", "In", "In", "In", "In", "In", "In", "As", "As", "As", "As", "As", "As", "Ga", "Ga", "Ga", "Ga", "Ga", "Ga", "As", "As", "As", "As", "As", "As", "In", "In", "In", "In", "In", "In", "As", "Ir", "As", "As", "As", "As", "As", "Ir", "Ga", "Ti", "Ti", "Ti", "Ti", "Ga", "Ga", "Ga", "Ir", "Ir", "Ir", "Ir", "Ir", "Ir", "Ir", "Ir", "Ir", "Ir", "Ir", "Ir", "Ir", "Ir", "Ti", "Ir", "Ti", "Ti", "Ti", "Ti", "Ir", "Ir", "Ir", "Ir", "Ir", "Ir", "Ir", "Ir", "Ir", "Ir", "Ti", "Ti", "Ti", "Ti", "Ti", "Ir", "Ir", "Ir", "Ir", "Ir", "Ir", "Ir", "Ir", "Ir", "Ir", "Ir", "Ir", "Ir", "Ir", "Ir"], "cartesian_positions_angstrom": [[0.179, 10.02, -15.946], [-5.65, 13.347, -15.948], [-0.655, 3.361, -15.936], [-6.446, 6.684, -15.918], [-3.151, 8.345, -15.904], [1.433, 7.509, -15.916], [-1.907, 5.876, -15.897], [-1.082, 12.539, -15.891], [-4.392, 10.819, -15.875], [-7.703, 9.204, -15.869], [-2.948, 3.759, -14.6], [-0.836, 7.948, -14.559], [0.401, 5.38, -14.561], [-3.379, 12.897, -14.544], [-4.547, 15.393, -14.548], [2.451, 9.604, -14.542], [-2.064, 10.393, -14.535], [-5.425, 8.746, -14.496], [-6.662, 11.239, -14.462], [-4.162, 6.274, -14.442], [1.464, 7.399, -13.354], [-4.333, 10.779, -13.33], [-1.851, 5.847, -13.329], [-7.717, 9.11, -13.296], [-1.056, 12.471, -13.29], [-0.74, 3.386, -13.161], [-6.486, 6.627, -13.052], [0.204, 10.077, -13.046], [-3.074, 8.414, -13.011], [-5.642, 13.398, -13.011], [-0.797, 8.034, -12.026], [-3.469, 12.95, -12.0], [1.306, 3.438, -11.973], [2.574, 9.163, -11.878], [-5.226, 8.358, -11.889], [-2.898, 3.783, -11.831], [-4.001, 6.06, -11.71], [-2.051, 10.374, -11.107], [2.186, 6.383, -10.641], [-2.142, 14.466, -10.174], [-1.89, 6.238, -10.114], [-6.171, 10.196, -10.002], [1.98, 10.552, -9.731], [-3.89, 10.427, -8.831], [0.239, 6.194, -8.704], [-4.13, 6.21, -8.671], [-4.255, 14.626, -8.703], [-0.355, 10.362, -8.73], [0.053, 2.078, -8.454], [-0.056, 12.379, -7.3], [-4.123, 8.396, -7.356], [-4.132, 12.471, -7.377], [-0.02, -0.026, -7.178], [0.072, 4.201, -7.195], [-0.039, 8.314, -7.335], [-2.106, 12.48, -5.934], [-6.192, 8.307, -5.94], [2.16, 4.159, -5.916], [2.02, 8.307, -5.92], [-2.088, 4.154, -5.954], [-2.089, 8.287, -5.942], [-2.077, 10.385, -4.323], [-2.077, 14.54, -4.323], [-6.231, 10.385, -4.323], [2.077, 6.231, -4.323], [2.077, 10.385, -4.323], [-2.077, 6.231, -4.323], [0.0, 10.385, -2.726], [-4.154, 6.231, -2.726], [-4.154, 10.385, -2.726], [-4.154, 14.54, -2.726], [0.0, 2.077, -2.726], [0.0, 6.231, -2.726], [0.0, 12.462, -1.363], [-4.154, 8.308, -1.363], [-4.154, 12.462, -1.363], [0.0, 0.0, -1.363], [0.0, 4.154, -1.363], [0.0, 8.308, -1.363], [-2.077, 12.462, 0.0], [-6.231, 8.308, 0.0], [2.077, 4.154, 0.0], [2.077, 8.308, 0.0], [-2.077, 4.154, 0.0], [-2.077, 8.308, 0.0], [-2.077, 10.385, 1.597], [-2.077, 14.54, 1.597], [-6.231, 10.385, 1.597], [2.077, 6.231, 1.597], [2.077, 10.385, 1.597], [-2.077, 6.231, 1.597], [0.0, 10.385, 3.195], [-4.154, 6.231, 3.195], [-4.154, 10.385, 3.195], [-4.154, 14.54, 3.195], [0.0, 2.077, 3.195], [0.0, 6.231, 3.195], [0.0, 12.462, 4.557], [-4.154, 8.308, 4.557], [-4.154, 12.462, 4.557], [0.0, 0.0, 4.557], [0.0, 4.154, 4.557], [0.0, 8.308, 4.557], [-2.068, 12.544, 5.983], [-6.297, 8.211, 6.092], [2.063, 4.136, 5.876], [2.126, 8.212, 5.956], [-2.092, 4.316, 5.872], [-2.079, 8.345, 5.91], [-5.354, 10.398, 7.296], [-1.741, 2.181, 7.244], [-2.742, 6.37, 7.517], [-2.316, 10.414, 7.528], [1.982, 6.103, 7.656], [-5.782, 6.157, 7.868], [0.481, 2.491, 8.905], [-6.732, 8.551, 8.975], [-0.606, 5.547, 8.989], [-4.536, 12.736, 9.049], [-0.081, 12.157, 9.098], [0.96, 9.31, 9.118], [-3.403, 8.918, 9.8], [-1.19, 10.093, 10.061], [-3.602, 14.997, 10.366], [-0.704, 0.743, 10.409], [-5.625, 10.597, 10.396], [-2.345, 12.475, 10.455], [0.09, 7.488, 10.494], [-1.93, 3.383, 10.493], [1.417, 5.02, 10.551], [-3.334, 6.116, 10.558], [0.361, 2.928, 11.566], [-0.991, 5.447, 11.612], [-4.634, 12.913, 11.628], [1.159, 9.618, 11.64], [-0.054, 12.153, 11.647], [2.415, 7.101, 11.684], [-5.58, 6.318, 11.718], [-6.761, 8.748, 11.704], [-3.41, 10.438, 11.714], [-2.149, 8.003, 11.735], [-5.708, 10.852, 13.036], [-0.726, 0.906, 13.051], [-2.357, 12.526, 13.061], [0.125, 7.522, 13.081], [-1.109, 10.075, 13.087], [-3.227, 5.905, 13.147], [-4.472, 8.372, 13.162], [-3.633, 15.012, 13.216], [1.331, 5.059, 13.233], [-1.966, 3.37, 13.243], [2.393, 7.141, 14.476], [-0.1, 12.11, 14.458], [-6.747, 8.795, 14.461], [-0.936, 5.465, 14.443], [-3.418, 10.457, 14.453], [-4.667, 12.933, 14.427], [1.138, 9.607, 14.441], [-5.5, 6.286, 14.47], [0.321, 2.968, 14.43], [-2.158, 7.975, 14.467], [-0.729, 0.901, 15.834], [-3.215, 5.895, 15.82], [-5.701, 10.864, 15.815], [0.102, 7.542, 15.846], [-2.383, 12.517, 15.839], [-3.631, 15.016, 15.84], [-1.96, 3.373, 15.835], [-4.458, 8.376, 15.828], [1.361, 5.048, 15.83], [-1.136, 10.041, 15.84], [1.136, 9.615, 17.218], [-5.492, 6.294, 17.221], [0.32, 2.982, 17.221], [-2.169, 7.956, 17.226], [-4.67, 12.94, 17.204], [2.394, 7.13, 17.229], [-0.078, 12.118, 17.217], [-6.753, 8.795, 17.208], [-0.93, 5.453, 17.221], [-3.434, 10.448, 17.206]]}, "structure_relaxed_in_r2scan": {"lattice_angstrom": [[4.154, 8.308, 0.0], [-8.308, 8.308, 0.0], [-3.822, 5.026, 34.487]], "species": ["Ti", "Ti", "Ti", "Ti", "Ti", "Ir", "Ir", "Ir", "Ir", "Ir", "Ir", "Ir", "Ir", "Ir", "Ir", "Ir", "Ir", "Ir", "Ir", "Ir", "Ti", "Ti", "Ti", "Ti", "Ti", "Ir", "Ir", "Ir", "Ir", "Ir", "As", "As", "As", "As", "As", "As", "Ir", "In", "In", "In", "In", "In", "In", "As", "As", "As", "As", "As", "As", "Ga", "Ga", "Ga", "Ga", "Ga", "Ga", "As", "As", "As", "As", "As", "As", "In", "In", "In", "In", "In", "In", "As", "As", "As", "As", "As", "As", "Ga", "Ga", "Ga", "Ga", "Ga", "Ga", "As", "As", "As", "As", "As", "As", "In", "In", "In", "In", "In", "In", "As", "As", "As", "As", "As", "As", "Ga", "Ga", "Ga", "Ga", "Ga", "Ga", "As", "As", "As", "As", "As", "As", "In", "In", "In", "In", "In", "In", "As", "Ir", "As", "As", "As", "As", "As", "Ir", "Ga", "Ti", "Ti", "Ti", "Ti", "Ga", "Ga", "Ga", "Ir", "Ir", "Ir", "Ir", "Ir", "Ir", "Ir", "Ir", "Ir", "Ir", "Ir", "Ir", "Ir", "Ir", "Ti", "Ir", "Ti", "Ti", "Ti", "Ti", "Ir", "Ir", "Ir", "Ir", "Ir", "Ir", "Ir", "Ir", "Ir", "Ir", "Ti", "Ti", "Ti", "Ti", "Ti", "Ir", "Ir", "Ir", "Ir", "Ir", "Ir", "Ir", "Ir", "Ir", "Ir", "Ir", "Ir", "Ir", "Ir", "Ir"], "cartesian_positions_angstrom": [[0.183, 10.012, -15.939], [-5.636, 13.323, -15.954], [-0.65, 3.355, -15.941], [-6.445, 6.683, -15.937], [-3.144, 8.331, -15.912], [1.428, 7.5, -15.919], [-1.898, 5.869, -15.898], [-1.075, 12.511, -15.891], [-4.396, 10.82, -15.857], [-7.695, 9.2, -15.878], [-2.949, 3.766, -14.577], [-0.832, 7.939, -14.528], [0.401, 5.379, -14.549], [-3.351, 12.889, -14.532], [-4.556, 15.38, -14.528], [2.472, 9.576, -14.533], [-2.066, 10.386, -14.495], [-5.417, 8.735, -14.494], [-6.678, 11.246, -14.459], [-4.163, 6.258, -14.463], [1.46, 7.408, -13.346], [-4.337, 10.8, -13.319], [-1.842, 5.846, -13.322], [-7.708, 9.077, -13.307], [-1.062, 12.461, -13.282], [-0.744, 3.368, -13.134], [-6.481, 6.62, -13.053], [0.233, 10.051, -13.044], [-3.09, 8.371, -13.049], [-5.633, 13.386, -13.084], [-0.805, 8.052, -11.984], [-3.494, 12.98, -11.972], [1.318, 3.446, -11.975], [2.602, 9.175, -11.873], [-5.227, 8.362, -11.888], [-2.912, 3.803, -11.861], [-4.015, 6.053, -11.77], [-2.06, 10.399, -11.187], [2.201, 6.361, -10.678], [-2.101, 14.485, -10.167], [-1.937, 6.22, -10.112], [-6.159, 10.216, -10.005], [1.968, 10.554, -9.756], [-3.878, 10.417, -8.812], [0.228, 6.191, -8.721], [-4.116, 6.227, -8.584], [-4.251, 14.612, -8.704], [-0.367, 10.363, -8.727], [0.046, 2.082, -8.458], [-0.049, 12.371, -7.282], [-4.14, 8.419, -7.325], [-4.128, 12.454, -7.38], [-0.041, -0.029, -7.192], [0.078, 4.208, -7.205], [-0.048, 8.309, -7.347], [-2.106, 12.479, -5.923], [-6.219, 8.312, -5.932], [2.16, 4.16, -5.912], [2.008, 8.308, -5.919], [-2.076, 4.153, -5.946], [-2.088, 8.289, -5.93], [-2.077, 10.385, -4.323], [-2.077, 14.54, -4.323], [-6.231, 10.385, -4.323], [2.077, 6.231, -4.323], [2.077, 10.385, -4.323], [-2.077, 6.231, -4.323], [0.0, 10.385, -2.726], [-4.154, 6.231, -2.726], [-4.154, 10.385, -2.726], [-4.154, 14.54, -2.726], [0.0, 2.077, -2.726], [0.0, 6.231, -2.726], [0.0, 12.462, -1.363], [-4.154, 8.308, -1.363], [-4.154, 12.462, -1.363], [0.0, 0.0, -1.363], [0.0, 4.154, -1.363], [0.0, 8.308, -1.363], [-2.077, 12.462, 0.0], [-6.231, 8.308, 0.0], [2.077, 4.154, 0.0], [2.077, 8.308, 0.0], [-2.077, 4.154, 0.0], [-2.077, 8.308, 0.0], [-2.077, 10.385, 1.597], [-2.077, 14.54, 1.597], [-6.231, 10.385, 1.597], [2.077, 6.231, 1.597], [2.077, 10.385, 1.597], [-2.077, 6.231, 1.597], [0.0, 10.385, 3.195], [-4.154, 6.231, 3.195], [-4.154, 10.385, 3.195], [-4.154, 14.54, 3.195], [0.0, 2.077, 3.195], [0.0, 6.231, 3.195], [0.0, 12.462, 4.557], [-4.154, 8.308, 4.557], [-4.154, 12.462, 4.557], [0.0, 0.0, 4.557], [0.0, 4.154, 4.557], [0.0, 8.308, 4.557], [-2.067, 12.547, 5.956], [-6.28, 8.182, 6.056], [2.059, 4.145, 5.882], [2.126, 8.216, 5.92], [-2.086, 4.318, 5.872], [-2.072, 8.319, 5.913], [-5.338, 10.374, 7.282], [-1.72, 2.159, 7.232], [-2.786, 6.356, 7.552], [-2.339, 10.412, 7.516], [1.96, 6.152, 7.663], [-5.828, 6.124, 7.896], [0.515, 2.456, 8.87], [-6.722, 8.53, 9.015], [-0.608, 5.531, 8.978], [-4.556, 12.806, 9.055], [-0.214, 12.151, 9.073], [0.91, 9.306, 9.073], [-3.416, 8.919, 9.814], [-1.207, 10.094, 10.1], [-3.637, 15.009, 10.382], [-0.728, 0.753, 10.442], [-5.589, 10.612, 10.409], [-2.38, 12.535, 10.443], [0.096, 7.477, 10.463], [-1.93, 3.397, 10.508], [1.405, 5.04, 10.545], [-3.344, 6.14, 10.555], [0.368, 2.925, 11.553], [-1.0, 5.455, 11.648], [-4.667, 12.932, 11.674], [1.143, 9.626, 11.629], [-0.067, 12.193, 11.617], [2.392, 7.115, 11.702], [-5.58, 6.36, 11.736], [-6.758, 8.758, 11.713], [-3.407, 10.461, 11.71], [-2.168, 7.998, 11.739], [-5.716, 10.85, 13.042], [-0.734, 0.917, 13.048], [-2.369, 12.54, 13.056], [0.108, 7.545, 13.074], [-1.11, 10.079, 13.084], [-3.247, 5.918, 13.15], [-4.485, 8.397, 13.176], [-3.645, 15.004, 13.215], [1.314, 5.058, 13.232], [-1.971, 3.386, 13.237], [2.382, 7.145, 14.489], [-0.105, 12.131, 14.473], [-6.762, 8.802, 14.48], [-0.94, 5.467, 14.461], [-3.42, 10.463, 14.458], [-4.68, 12.946, 14.449], [1.131, 9.627, 14.439], [-5.509, 6.309, 14.482], [0.308, 2.985, 14.434], [-2.174, 7.984, 14.474], [-0.736, 0.903, 15.84], [-3.226, 5.903, 15.825], [-5.707, 10.87, 15.819], [0.1, 7.554, 15.842], [-2.39, 12.532, 15.841], [-3.641, 15.033, 15.852], [-1.973, 3.388, 15.833], [-4.472, 8.394, 15.836], [1.349, 5.054, 15.838], [-1.144, 10.051, 15.833], [1.129, 9.63, 17.212], [-5.502, 6.305, 17.224], [0.307, 2.987, 17.213], [-2.174, 7.973, 17.213], [-4.682, 12.956, 17.204], [2.375, 7.138, 17.227], [-0.094, 12.131, 17.211], [-6.76, 8.815, 17.204], [-0.943, 5.482, 17.208], [-3.437, 10.466, 17.198]]}}, {"contact_face": "(100)", "contact_strains_percent": [-3.5, -3.5], "area_angstrom2": 69.0, "formula": "As32Ga15In17Ir50Ti21", "electron_barrier_eV": -0.35, "hole_barrier_eV": 0.87, "interface_energy_J_per_m2": 1.15, "rough_electron_barriers_at_the_semiconductors_upper_and_lower_faces_from_the_field_in_its_middle_eV": [0.0, -0.7], "depth_of_the_deepest_atom_whose_bonding_differs_from_the_bulks_angstrom": 4.7, "k_mesh": [4, 4, 1], "largest_force_eV_per_angstrom": 0.084, "relaxation_settled": true, "thickest_mixed_layer_angstrom": 0.4, "contact_atoms": 71, "contact_atoms_over_3.6_angstrom_from_the_semiconductors": 50, "structure_from_the_learned_potential": {"lattice_angstrom": [[8.308, 0.0, 0.0], [0.0, 8.308, 0.0], [-2.298, -3.688, 37.95]], "species": ["Ir", "Ir", "Ir", "Ir", "Ir", "Ir", "Ir", "Ir", "Ir", "Ir", "Ti", "Ti", "Ti", "Ti", "Ti", "Ir", "Ir", "Ir", "Ir", "Ir", "As", "As", "As", "As", "Ga", "Ga", "Ti", "In", "In", "In", "In", "As", "As", "As", "As", "Ga", "Ga", "Ga", "Ga", "As", "As", "As", "As", "In", "In", "In", "In", "As", "As", "As", "As", "Ga", "Ga", "Ga", "Ga", "As", "As", "As", "As", "In", "In", "In", "In", "As", "As", "As", "As", "Ga", "Ga", "Ga", "Ga", "As", "As", "As", "As", "In", "In", "In", "In", "In", "Ga", "As", "As", "As", "As", "Ir", "Ir", "Ir", "Ir", "Ir", "Ti", "Ti", "Ti", "Ti", "Ti", "Ir", "Ir", "Ir", "Ir", "Ir", "Ir", "Ir", "Ir", "Ir", "Ir", "Ti", "Ti", "Ti", "Ti", "Ti", "Ir", "Ir", "Ir", "Ir", "Ir", "Ir", "Ir", "Ir", "Ir", "Ir", "Ir", "Ir", "Ir", "Ir", "Ir", "Ti", "Ti", "Ti", "Ti", "Ti", "Ir", "Ir", "Ir", "Ir", "Ir"], "cartesian_positions_angstrom": [[6.694, 5.531, -16.497], [3.369, 3.871, -16.484], [0.036, 2.198, -16.474], [5.032, 0.554, -16.477], [5.861, 3.034, -16.478], [7.528, 8.025, -16.474], [1.702, 7.2, -16.467], [4.188, 6.367, -16.466], [2.538, 1.374, -16.46], [0.875, 4.704, -16.46], [1.681, 3.035, -14.675], [5.058, 4.721, -14.67], [3.397, 8.049, -14.632], [0.026, 6.336, -14.637], [6.676, 1.372, -14.612], [5.872, 7.193, -14.495], [7.519, 3.853, -14.453], [0.88, 0.534, -14.407], [2.54, 5.529, -14.432], [4.165, 2.25, -14.419], [4.323, 6.41, -12.726], [0.862, 4.538, -12.664], [7.441, 7.975, -12.686], [5.831, 3.073, -12.683], [2.456, 1.513, -12.638], [1.713, 7.222, -12.456], [3.421, 3.971, -12.257], [6.456, 1.287, -10.679], [2.318, 6.482, -9.968], [6.696, 5.551, -10.974], [2.439, 2.106, -10.019], [3.984, 4.368, -9.651], [4.191, 0.17, -9.474], [0.045, 2.056, -8.836], [8.293, 6.266, -8.739], [0.073, 0.01, -7.402], [8.245, 4.193, -7.439], [4.27, 0.085, -7.131], [4.048, 4.146, -7.271], [6.35, 8.319, -5.922], [6.168, 4.145, -6.023], [2.134, 0.007, -5.959], [1.99, 4.136, -5.977], [6.231, 6.231, -4.323], [6.231, 2.077, -4.323], [2.077, 6.231, -4.323], [2.077, 2.077, -4.323], [0.0, 6.231, -2.726], [8.308, 2.077, -2.726], [4.154, 6.231, -2.726], [4.154, 2.077, -2.726], [0.0, 0.0, -1.363], [8.308, 4.154, -1.363], [4.154, 0.0, -1.363], [4.154, 4.154, -1.363], [6.231, 8.308, 0.0], [6.231, 4.154, 0.0], [2.077, 0.0, 0.0], [2.077, 4.154, 0.0], [6.231, 6.231, 1.597], [6.231, 2.077, 1.597], [2.077, 6.231, 1.597], [2.077, 2.077, 1.597], [0.0, 6.231, 3.195], [8.308, 2.077, 3.195], [4.154, 6.231, 3.195], [4.154, 2.077, 3.195], [0.0, 0.0, 4.557], [8.308, 4.154, 4.557], [4.154, 0.0, 4.557], [4.154, 4.154, 4.557], [6.288, 8.499, 6.017], [6.215, 4.238, 5.972], [2.095, 0.002, 5.914], [2.042, 3.893, 5.888], [1.806, 6.093, 7.195], [6.892, 6.369, 7.366], [6.257, 2.294, 7.75], [2.098, 1.903, 7.803], [3.197, 5.212, 9.395], [0.279, 6.012, 9.59], [4.322, 1.867, 9.682], [7.913, 3.373, 9.711], [0.983, 0.282, 9.778], [5.731, 6.72, 9.779], [5.186, 0.196, 11.468], [6.911, 5.173, 11.461], [3.605, 3.495, 11.482], [1.879, 6.82, 11.498], [0.235, 1.837, 11.561], [6.072, 2.671, 11.628], [2.715, 1.013, 11.65], [7.669, 7.701, 11.674], [1.134, 4.3, 11.681], [4.374, 5.987, 11.771], [7.717, 3.515, 13.502], [0.238, 5.995, 13.51], [6.055, 6.829, 13.512], [4.397, 1.84, 13.52], [6.874, 1.016, 13.522], [1.063, 0.176, 13.527], [3.553, 7.669, 13.531], [1.913, 2.669, 13.53], [5.235, 4.322, 13.53], [2.724, 5.158, 13.534], [4.392, 5.997, 15.541], [1.06, 4.334, 15.542], [6.052, 2.675, 15.547], [2.733, 1.012, 15.55], [7.72, 7.658, 15.542], [6.882, 5.171, 15.501], [3.563, 3.502, 15.507], [0.235, 1.841, 15.496], [5.224, 0.177, 15.504], [1.899, 6.822, 15.506], [5.226, 4.336, 17.494], [1.9, 2.673, 17.494], [6.887, 1.013, 17.494], [3.562, 7.657, 17.495], [0.239, 5.997, 17.494], [6.055, 6.829, 17.499], [2.73, 5.164, 17.502], [7.716, 3.506, 17.496], [4.393, 1.842, 17.504], [1.068, 0.182, 17.5], [4.392, 5.996, 19.44], [1.066, 4.336, 19.446], [6.057, 2.681, 19.444], [2.725, 1.01, 19.444], [7.715, 7.66, 19.447], [6.888, 5.171, 19.494], [3.56, 3.502, 19.495], [0.232, 1.845, 19.494], [5.226, 0.179, 19.496], [1.897, 6.824, 19.493]]}, "structure_relaxed_in_r2scan": {"lattice_angstrom": [[8.308, 0.0, 0.0], [0.0, 8.308, 0.0], [-2.29, -3.683, 37.985]], "species": ["Ir", "Ir", "Ir", "Ir", "Ir", "Ir", "Ir", "Ir", "Ir", "Ir", "Ti", "Ti", "Ti", "Ti", "Ti", "Ir", "Ir", "Ir", "Ir", "Ir", "As", "As", "As", "As", "Ga", "Ga", "Ti", "In", "In", "In", "In", "As", "As", "As", "As", "Ga", "Ga", "Ga", "Ga", "As", "As", "As", "As", "In", "In", "In", "In", "As", "As", "As", "As", "Ga", "Ga", "Ga", "Ga", "As", "As", "As", "As", "In", "In", "In", "In", "As", "As", "As", "As", "Ga", "Ga", "Ga", "Ga", "As", "As", "As", "As", "In", "In", "In", "In", "In", "Ga", "As", "As", "As", "As", "Ir", "Ir", "Ir", "Ir", "Ir", "Ti", "Ti", "Ti", "Ti", "Ti", "Ir", "Ir", "Ir", "Ir", "Ir", "Ir", "Ir", "Ir", "Ir", "Ir", "Ti", "Ti", "Ti", "Ti", "Ti", "Ir", "Ir", "Ir", "Ir", "Ir", "Ir", "Ir", "Ir", "Ir", "Ir", "Ir", "Ir", "Ir", "Ir", "Ir", "Ti", "Ti", "Ti", "Ti", "Ti", "Ir", "Ir", "Ir", "Ir", "Ir"], "cartesian_positions_angstrom": [[6.686, 5.521, -16.481], [3.361, 3.862, -16.468], [0.032, 2.187, -16.467], [5.031, 0.536, -16.464], [5.849, 3.022, -16.478], [7.526, 8.011, -16.472], [1.701, 7.189, -16.46], [4.179, 6.358, -16.451], [2.534, 1.361, -16.444], [0.869, 4.696, -16.459], [1.673, 3.017, -14.662], [5.045, 4.71, -14.651], [3.401, 8.043, -14.622], [0.027, 6.318, -14.632], [6.669, 1.366, -14.609], [5.874, 7.179, -14.493], [7.509, 3.848, -14.464], [0.862, 0.532, -14.411], [2.533, 5.515, -14.428], [4.166, 2.234, -14.405], [4.342, 6.393, -12.724], [0.841, 4.503, -12.671], [7.434, 7.969, -12.684], [5.839, 3.087, -12.691], [2.433, 1.473, -12.632], [1.729, 7.208, -12.482], [3.379, 3.924, -12.286], [6.471, 1.307, -10.675], [2.302, 6.489, -9.979], [6.765, 5.525, -10.992], [2.458, 2.093, -9.997], [3.966, 4.368, -9.667], [4.224, 0.141, -9.468], [0.06, 2.059, -8.8], [8.306, 6.3, -8.694], [0.083, 0.028, -7.359], [8.258, 4.196, -7.426], [4.267, 0.087, -7.126], [4.037, 4.116, -7.29], [6.352, 8.322, -5.899], [6.167, 4.145, -6.012], [2.133, 0.015, -5.924], [1.987, 4.143, -5.954], [6.231, 6.231, -4.323], [6.231, 2.077, -4.323], [2.077, 6.231, -4.323], [2.077, 2.077, -4.323], [0.0, 6.231, -2.726], [8.308, 2.077, -2.726], [4.154, 6.231, -2.726], [4.154, 2.077, -2.726], [0.0, 0.0, -1.363], [8.308, 4.154, -1.363], [4.154, 0.0, -1.363], [4.154, 4.154, -1.363], [6.231, 8.308, 0.0], [6.231, 4.154, 0.0], [2.077, 0.0, 0.0], [2.077, 4.154, 0.0], [6.231, 6.231, 1.597], [6.231, 2.077, 1.597], [2.077, 6.231, 1.597], [2.077, 2.077, 1.597], [0.0, 6.231, 3.195], [8.308, 2.077, 3.195], [4.154, 6.231, 3.195], [4.154, 2.077, 3.195], [0.0, 0.0, 4.557], [8.308, 4.154, 4.557], [4.154, 0.0, 4.557], [4.154, 4.154, 4.557], [6.278, 8.496, 5.99], [6.218, 4.226, 5.967], [2.088, 0.057, 5.921], [2.046, 3.906, 5.847], [1.854, 6.113, 7.186], [6.884, 6.367, 7.373], [6.243, 2.273, 7.776], [2.097, 1.987, 7.874], [3.194, 5.214, 9.403], [0.307, 5.995, 9.577], [4.333, 1.876, 9.7], [7.942, 3.335, 9.692], [0.972, 0.264, 9.79], [5.728, 6.733, 9.768], [5.211, 0.204, 11.46], [6.911, 5.17, 11.442], [3.602, 3.493, 11.481], [1.884, 6.814, 11.5], [0.238, 1.827, 11.553], [6.083, 2.68, 11.643], [2.72, 0.988, 11.663], [7.671, 7.684, 11.672], [1.151, 4.291, 11.664], [4.374, 5.985, 11.769], [7.729, 3.516, 13.495], [0.242, 5.99, 13.512], [6.063, 6.828, 13.5], [4.4, 1.83, 13.512], [6.877, 1.02, 13.513], [1.061, 0.172, 13.528], [3.552, 7.658, 13.522], [1.914, 2.656, 13.514], [5.243, 4.318, 13.519], [2.73, 5.148, 13.516], [4.395, 5.989, 15.56], [1.067, 4.331, 15.557], [6.055, 2.666, 15.558], [2.734, 1.008, 15.562], [7.72, 7.654, 15.558], [6.887, 5.163, 15.508], [3.563, 3.5, 15.512], [0.24, 1.842, 15.512], [5.225, 0.169, 15.51], [1.899, 6.818, 15.516], [5.227, 4.331, 17.513], [1.904, 2.671, 17.515], [6.884, 1.006, 17.518], [3.562, 7.653, 17.519], [0.24, 5.991, 17.511], [6.053, 6.823, 17.517], [2.735, 5.161, 17.514], [7.718, 3.498, 17.511], [4.395, 1.838, 17.512], [1.067, 0.174, 17.514], [4.398, 5.991, 19.473], [1.07, 4.331, 19.475], [6.057, 2.678, 19.474], [2.729, 1.006, 19.474], [7.719, 7.652, 19.479], [6.892, 5.166, 19.513], [3.561, 3.497, 19.513], [0.237, 1.841, 19.518], [5.224, 0.177, 19.518], [1.9, 6.818, 19.524]]}}], "notes_on_the_results": {"notes": ["at electron barriers under 0.17 eV the Fermi level is inside r²SCAN's own conduction band, whose electrons may hold the barrier up", "in 1 of its 2 cells the two crystals have mixed, so the interface isn't abrupt: the barrier there is that of the mixed layer found, and not of the contact's own crystal and face, and the interface energy includes the heat of that reaction, as far as this thin cell and short search let it go", "the search could add or remove atoms at the chemical potentials given, as if from a reservoir, and the interface energy includes what that gained; had the two crystals been their only source, with pure elements left over or the alloy's proportions shifted, the same cells would give 1.77 J/m², or less if those elements reacted in turn", "along (001) this ordered alloy is a stack of pure planes, and the search tried only three of each face's four endings, so which parent compound's layer meets the contact, and a surplus of up to a plane, may come from that limit or from only a slight preference", "the calculated gap is 0.2 to 0.4 eV narrower than the measured one"]}, "run_times": ["structure search with the learned potential PET-MAD, 2 runs (135 to 181 atoms): 1,327 to 1,579 s each on 16 vCPUs (AMD EPYC).", "r²SCAN relaxation in our DFT code (181 atoms): 213 s on 60 vCPUs (AMD EPYC).", "r²SCAN single point in our DFT code (181 atoms): 403 s on 60 vCPUs (AMD EPYC).", "r²SCAN relaxation in our DFT code (135 atoms): 142 s on 16 vCPUs (AMD EPYC).", "r²SCAN single point in our DFT code (135 atoms): 261 s on 16 vCPUs (AMD EPYC)."]}